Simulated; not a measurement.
{"formula": "PbF2", "space_group": "Fm-3m", "property": "the elastic constants, and the bulk, shear and Young's moduli", "method": {"name": "small strains, starting from the crystal as relaxed in optB86b-vdW", "program": "VASP 6.6.1", "run_in": "optB86b-vdW", "as_run": ["VASP strained the relaxed crystal, in optB86b-vdW."], "in_general": "The cell is strained slightly along each independent direction, its atoms are relaxed, and the elastic constants are read from the stresses, in the ground state's own method and magnetic order. The moduli are Hill's means for a dense polycrystal at 0 K. They say how a perfect crystal gives at first, and nothing of when it yields or breaks. Our DFT code, VASP or ABINIT gives the forces and stresses, and our own scripts fit the constants to them. Outside our DFT code they also relax the atoms, and they correct VASP's stress for its cutoff."}, "notes": ["VASP strained the relaxed crystal, in optB86b-vdW."], "structure": {"cell": {"a": 5.94}, "sites": [["Pb", "4a", 0, 0, 0], ["F", "8c", 0.25, 0.25, 0.25]], "relaxed_in": "optB86b-vdW", "starting_structure": "a measured one from the Crystallography Open Database"}, "values": {"bulk_modulus_in_GPa": 73, "shear_modulus_in_GPa": 23, "Young's_modulus_in_GPa": 62}, "notes_on_the_results": {"notes": ["Elastic constants in GPa (atoms relaxed under strains of about 1%): C₁₁ = 107, C₁₂ = 55.8, C₄₄ = 20.8.", "A polycrystal, by Hill's mean: bulk modulus 73.0 GPa, shear modulus 22.7 GPa, Young's modulus 61.7 GPa, Poisson's ratio 0.36."]}, "run_times": {"this_calculation": ["The learned potential PET-OMat, finite-difference Hessian to precondition DFT's relaxation, 2 runs (3 atoms): 9 s each on 4 vCPUs (AMD EPYC).", "VASP, optB86b-vdW relaxation in a fixed cell for the elastic constants, 2 runs (3 atoms, 7×7×7 k-mesh, 2 steps): 39 to 41 s each on 16 vCPUs (AMD EPYC).", "Together these used 23 vCPU-minutes."]}}